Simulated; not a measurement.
{"formula": "FeCo2NiN", "space_group": "P4/mmm", "property": "electric field gradients and quadrupole couplings", "method": {"name": "r²SCAN", "program": "our DFT code", "known_error": "In our tests on 74 crystals, none a known magnet or with a U, 83 quadrupole couplings lay typically 10% from the measured ones, but small ones can be far off, and in four salts with nearly degenerate d orbitals Fe's Mössbauer splittings were mostly 1.6 to 3 times too large."}, "notes": ["The gradients are for atoms at rest. Vzz is the tensor's principal value of largest size. A coupling is the size of eQVzz/h, for the isotope's tabulated quadrupole moment Q (Stone, IAEA, INDC(NDS)-0833, 2021).", "The gradient at Ni is less sure than the known error says. In our repeats of gradients over 0.3 × 10²¹ V/m² that passed our other checks, our DFT code's and VASP's sizes differed by over a quarter at 17 of 48 sites of Ni and 12 of 44 of Ir, against 4% of all others.", "The gradients are those of the magnetic state, whose order, uneven filling of the orbitals or slight distortion can give a site a gradient or an asymmetry that the structure's symmetry forbids. Where it makes a site's atoms differ, the largest is given. An NQR line leaves out the hyperfine field of that order, which would split it.", "The remaining notes are on the crystal's structure and ground state.", "r²SCAN can give a metal moments that are too large, or that the real one lacks, and can choose the wrong order."], "caution": "Some of these results are doubtful; see the notes after them.", "structure": {"cell": {"a": 3.687, "c": 3.796}, "sites": [["Fe", "1a", 0, 0, 0], ["Co", "2e", 0, 0.5, 0.5], ["Ni", "1c", 0.5, 0.5, 0], ["N", "1b", 0, 0, 0.5]], "relaxed_in": "r²SCAN", "starting_structure": "a calculated one from the Alexandria database"}, "values": {"sites": {"Fe": {"Vzz_1e21_V_per_m2": -6.72, "asymmetry": 0.0}, "Co": {"Vzz_1e21_V_per_m2": 3.31, "asymmetry": 0.56, "Vzz_axis": "at right angles to c", "isotope": "59Co", "quadrupole_coupling_size_MHz": 33.6, "highest_NQR_line_MHz": 6.97}, "Ni": {"Vzz_1e21_V_per_m2": 1.91, "asymmetry": 0.0, "isotope": "61Ni", "quadrupole_coupling_size_MHz": 7.5, "highest_NQR_line_MHz": 3.75}, "N": {"Vzz_1e21_V_per_m2": 0.46, "asymmetry": 0.0, "isotope": "14N", "quadrupole_coupling_size_MHz": 0.226, "highest_NQR_line_MHz": 0.169}}}, "ground_state": {"method": "r²SCAN", "program": "our DFT code", "energy_above_hull_meV_per_atom": 93, "magnetic_order": "ferromagnetic"}, "notes_on_the_results": {"notes": ["By Löwdin's projections, Co's d orbitals hold 7.74 electrons, and dxy + dx²−y² − (dxz + dyz)/2 − dz² is −0.09, with z along the axis of Vzz. These counts move charge from anions to cations, so they compare only between sites with like neighbours, and to about 0.03 electron. A positive imbalance makes Vzz more positive, but uneven p orbitals, which aren't counted, often outweigh it.", "At Fe, Ni and N, a coarser mesh of k-points may change the gradient by up to a quarter, or by 0.04 × 10²¹ V/m² where it is small."]}, "run_times": {"this_property": ["Our DFT code, r²SCAN single point with electric field gradients (5 atoms, 7,260 k-points, spin-polarised): 40 s on 16 vCPUs (AMD EPYC).", "Our DFT code, r²SCAN single point with electric field gradients (5 atoms, 3,456 k-points, spin-polarised): 2.5 min on 4 vCPUs (Intel Xeon).", "Our DFT code, r²SCAN single point (5 atoms, 1,694 k-points, spin-polarised): 82 s on 4 vCPUs (Intel Xeon).", "Together these used 26 vCPU-minutes."]}}